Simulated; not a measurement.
{"formula": "SrRhSn", "space_group": "C2/m", "property": "plasma frequency and Fermi velocity", "method": {"name": "r²SCAN", "program": "The DFT code and BoltzTraP2 26.3.1", "known_error": "In our tests on 28 metals, its plasma frequencies missed the measured ones by 13% in the median and were mostly too high, most of all in the magnets Fe and FeSn, at 1.7 and 2.6 times the measured."}, "notes": ["BoltzTraP2 interpolated the bands from 2659 irreducible k-points. The sums over the Fermi surface are at 300 K, without spin–orbit coupling. The plasma frequency is Drude's, unscreened. All electrons are taken to have one mean free path λ, which isn't calculated. Correlations that make electrons heavier are left out."], "caution": "The crystal's structure or ground state is in some doubt; see the notes after the results.", "structure": {"cell": {"a": 12.127, "b": 4.61, "c": 5.71, "beta": 100.04}, "sites": [["Sr", "4i", 0.1214, 0, 0.3252], ["Rh", "4i", 0.202, 0, 0.8738], ["Sn", "4i", 0.3997, 0, 0.1663]], "relaxed_in": "r²SCAN", "starting_structure": "a calculated one from the Alexandria database"}, "values": {"plasma_frequency_eV": 3.03, "rms_fermi_velocity_1e5_m_per_s": 4.79, "resistivity_times_mean_free_path_1e-16_ohm_m2": 27.5, "lowest_plasma_frequency_eV": 1.37, "highest_plasma_frequency_eV": 4.66, "resistivity_times_mean_free_path_along_best_axis_1e-16_ohm_m2": 12.5, "resistivity_times_mean_free_path_along_worst_axis_1e-16_ohm_m2": 93.2}, "ground_state": {"method": "r²SCAN", "program": "dft", "energy_above_hull_meV_per_atom": 30, "magnetic_order": "none"}, "notes_on_the_results": {"notes": ["The plasma frequency is 4.66 eV along b, 2.02 at 16° from a and 1.37 at 16° from the normal to the ab plane, with a root mean square of 3.03. On their own k-mesh, these sums have 0.40 states per eV and atom at the Fermi level.", "The resistivity times λ is 12.5 × 10⁻¹⁶ Ω m² along b, 53.9 at 3° from [10−1] and 93.2 at 20° from the normal to the ab plane, with a harmonic mean of 27.5.", "The remaining notes are on the crystal's structure and ground state.", "Another structure of this formula, one from Alexandria in space group P4/nmm, lies 9 meV per atom below the crystal."]}, "run_times": {"this_property": ["r²SCAN single point with band energies, 8 runs (6 atoms, 320 k-points): from 9 s (bands at 139 k-points) to 23 s (bands at 1,020 k-points) on 16 vCPUs, summing to 2.2 min.", "BoltzTraP2, band interpolation and Boltzmann transport, 4 runs (6 atoms, 4 bands): from 4 s (139 irreducible k-points) to 51 s (2,659 irreducible k-points) on 4 vCPUs (AMD EPYC), summing to 67 s.", "Together these used 39 vCPU-minutes."]}}